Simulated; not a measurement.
{"formula": "LaSc(BO3)2", "space_group": "R-3", "property": "Seebeck coefficient against doping and temperature", "of": {"carriers": "electrons"}, "method": {"name": "Boltzmann equation at a constant relaxation time, on HSE06's bands with spin–orbit coupling", "program": "The DFT code and BoltzTraP2 26.3.1", "known_error": "In our only tests with gaps over 1 eV in r²SCAN, on three oxides and TiCoSb, whose gaps reach 2.2 eV, it fell short of all 14 measured coefficients, typically by a third. Our tests had bands that were fitted to HSE06's levels at fewer k-points."}, "notes": ["Each mass is that of one parabolic band with as many electrons and the same conductivity or Seebeck coefficient.", "The values without an axis are for grains of all orientations side by side.", "While one sign of carrier conducts, the coefficient depends on how the relaxation time changes with energy, and not on its length. The second set of values has scattering in proportion to the density of states, which in doped crystals missed measurements by more, nearly always falling short, and sometimes had the wrong sign.", "Doping only moves the Fermi level in the static crystal's bands, which is crude at 10²¹ per cm³. Phonon drag and polarons are left out, and whether the crystal can be so doped or so heated isn't calculated.", "The remaining notes are on the crystal's structure and ground state.", "The gap in r²SCAN is typically 20 to 30% too narrow, by our tests."], "caution": "Some of these results are doubtful; see the notes after them.", "values": {"net_doping_per_cm3": [1e+18, 1e+19, 1e+20, 1e+21], "seebeck_coefficient_microvolt_per_K": {"300 K": [-655, -457, -263, -99], "600 K": [-740, -542, -345, -157], "900 K": [-783, -585, -387, -193]}, "seebeck_coefficient_with_scattering_by_density_of_states_microvolt_per_K": {"300 K": [-602, -404, -212, -54], "600 K": [-685, -487, -290, -106], "900 K": [-733, -534, -336, -144]}, "seebeck_coefficient_by_axis_microvolt_per_K": {"a": {"300 K": [-655, -457, -263, -98], "600 K": [-740, -542, -345, -157], "900 K": [-784, -585, -387, -193]}, "c": {"300 K": [-655, -457, -263, -99], "600 K": [-741, -543, -346, -158], "900 K": [-783, -585, -387, -192]}}, "conductivity_over_relaxation_time_1e18_per_ohm_m_s": {"300 K": [0.016, 0.16, 1.5, 14], "600 K": [0.013, 0.13, 1.3, 11], "900 K": [0.01, 0.1, 0.99, 9.0]}, "conductivity_over_relaxation_time_by_axis_1e18_per_ohm_m_s": {"a": {"300 K": [0.015, 0.15, 1.5, 14], "600 K": [0.013, 0.13, 1.3, 11], "900 K": [0.0099, 0.098, 0.97, 8.8]}, "c": {"300 K": [0.016, 0.16, 1.6, 14], "600 K": [0.013, 0.13, 1.3, 12], "900 K": [0.01, 0.1, 1.0, 9.2]}}, "fermi_level_above_the_conduction_band_bottom_eV": {"300 K": [-0.13, -0.07, -0.01, 0.09], "600 K": [-0.33, -0.21, -0.08, 0.06], "900 K": [-0.54, -0.37, -0.19, 0.01]}, "conductivity_mass_in_electron_masses": {"300 K": [1.8, 1.8, 1.8, 2.0], "600 K": [2.2, 2.2, 2.2, 2.5], "900 K": [2.8, 2.8, 2.9, 3.1]}, "seebeck_mass_in_electron_masses": {"300 K": [3.5, 3.5, 3.5, 3.5], "600 K": [3.4, 3.4, 3.4, 3.3], "900 K": [3.1, 3.1, 3.1, 3.0]}, "highest_power_factor_over_relaxation_time_1e10_W_per_m_K2_s": {"300 K": 15, "600 K": 28, "900 K": 33}, "doping_at_that_power_factor_per_cm3": {"300 K": 5e+20, "600 K": 8e+20, "900 K": 1e+21}, "seebeck_coefficient_at_that_power_factor_microvolt_per_K": {"300 K": -144, "600 K": -172, "900 K": -193}, "gap_of_these_bands_eV": 6.66}, "structure": {"cell": {"a": 4.978, "c": 16.524}, "sites": [["La", "3a", 0, 0, 0], ["Sc", "3b", 0, 0, 0.5], ["B", "6c", 0, 0, 0.2413], ["O", "18f", 0.0379, 0.4145, 0.9101]], "relaxed_in": "r²SCAN", "starting_structure": "a calculated one, made by putting other elements into a structure from the Materials Project or the Crystallography Open Database and relaxing it with the learned potential PET-OMat"}, "ground_state": {"method": "r²SCAN", "program": "dft", "energy_above_hull_meV_per_atom": 16, "magnetic_order": "none"}, "notes_on_the_results": {"notes": ["HSE06's levels were calculated at every k-point. A rough fit to them, from r²SCAN's bands, served only to choose the first of those k-points.", "The bands have a gap of 6.66 eV, against a gap of 5.23 eV in r²SCAN with spin–orbit coupling. HSE06 places f bands only roughly, so these results would be unreliable if the narrow f bands of La lay near a band edge, which this calculation doesn't tell.", "Within 0.3 eV of their bottom, the conduction bands have minima at the zone-boundary point k = (0, 0.5, 1) (3 valleys). Here k is in the reciprocal axes of the conventional cell. Valleys with a barrier of under 15 meV between them count as one. Where two bands cross, the interpolation can make the crossing look like a valley.", "The sums count the calculated bands' states within 1.2 eV of the band edges, with BoltzTraP2's limit on the Fermi function's argument (fd._FD_XMAX) set to 60. For the second set, our script finds the mean squared velocity at each energy in bins of 0.005 meV, on up to eight randomly shifted k-meshes.", "BoltzTraP2 interpolated the bands from 123 k-points that symmetry leaves distinct, and misses further points near the edges by about 1 meV. As a check, the sums were repeated with those further points in the interpolation, with other random shifts. That changes the given tables of Seebeck coefficients and conductivities by 1% or less, with a coefficient's size taken as at least 86 μV/K and at most 500.", "The highest power factor is sought among the dopings of 10¹⁷ to 10²¹ per cm³ that give the coefficient the carriers' own sign, and leave the Fermi level within 0.5 eV of the gap. At 900 K it is still rising at one of those limits."]}, "run_times": {"this_property": ["r²SCAN+SOC single point with band energies, 5 runs (10 atoms, 81 k-points): from 6 s (bands at 10 k-points) to 15 s (bands at 70 k-points) on 16 vCPUs, summing to 47 s.", "Gaussian-process model of a hybrid's correction to the bands, 5 runs: 1 to 4 s each on 4 vCPUs (AMD EPYC), summing to 11 s.", "HSE06+SOC single point with band energies, 4 runs (10 atoms, 50 k-points, light settings): from 49 s to 61 s (both of those: bands at 20 k-points) on 16 vCPUs, summing to 3.7 min.", "HSE06+SOC single point with band energies, 2 runs (10 atoms, 50 k-points, light settings): 67 s (bands at 8 k-points) and 12 min (bands at 241 k-points) on 16 vCPUs (Intel Xeon).", "BoltzTraP2, band interpolation and Boltzmann transport, 2 runs (10 atoms, 12 bands): 30 s (123 irreducible k-points) and 30 s (151 irreducible k-points) on 4 vCPUs (AMD EPYC).", "BoltzTraP2, band interpolation and search for valleys (10 atoms, 12 bands, 123 irreducible k-points): 3 s on 4 vCPUs (AMD EPYC).", "Together these used 4.8 vCPU-hours."]}}